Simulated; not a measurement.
{"formula": "U2OsAl3", "space_group": "P6_3/mmc", "property": "Bader charges", "method": {"name": "r²SCAN, with Bader's analysis of the density", "program": "our DFT code", "known_error": "In our tests on over 100 crystals, our DFT code's and VASP's mean charges of an element differed by 0.01 e in the median, and by about 0.3 e at most, in perchlorates, where our DFT code's match a calculation with all the electrons."}, "notes": ["A Bader charge is not an oxidation state: in a salt it's usually smaller, and in an alloy it also counts how the atoms share the space.", "Our own script averages the atoms' charges, and gives any maximum of the density on a bond between two like atoms of a non-metal or metalloid to those atoms.", "Electrons between the atoms, as in an electride, count as an atom's unless the density has a maximum there.", "The values leave out spin–orbit coupling.", "The remaining notes are on the crystal's structure and ground state.", "A partly filled 5f shell has several states in r²SCAN, and a calculation can end in one that is up to 0.1 eV per atom above the lowest, with another gap and another ranking of the magnetic orders. In our tests, r²SCAN's volumes for metals with moments on uranium ran from 4% too small to 7% too large.", "DFT can miss strong correlation in the 5f bands of uranium, so the real states at the Fermi level may be quite different.", "r²SCAN can give a metal moments that are too large, or that the real one lacks, and can choose the wrong order."], "caution": "The crystal's structure or ground state is in some doubt; see the notes after the results.", "values": {"mean_charges_e": {"U": 0.95, "Os": -3.78, "Al": 0.63}, "mean_basin_volumes_Å3": {"U": 21.9, "Os": 31.7, "Al": 12.5}}, "structure": {"cell": {"a": 5.438, "c": 8.829}, "sites": [["U", "4f", "1/3", "2/3", 0.0486], ["Os", "2a", 0, 0, 0], ["Al", "6h", 0.8377, 0.6754, 0.25]], "relaxed_in": "r²SCAN", "starting_structure": "a calculated one from the Materials Project"}, "ground_state": {"method": "r²SCAN", "program": "our DFT code", "energy_above_hull_meV_per_atom": 0, "magnetic_order": "ferromagnetic"}, "notes_on_the_results": {"notes": ["The remaining notes are on the crystal's structure and ground state.", "The ground state's moments on uranium are the spins alone, without the orbital moments that spin–orbit coupling brings. The real moments on uranium, and their order, may be quite different, and in many such metals they vanish."]}, "run_times": {"this_property": ["Our DFT code, r²SCAN single point with Bader charges (12 atoms, 600 k-points, spin-polarised): 61 s on 16 vCPUs (AMD EPYC)."]}}